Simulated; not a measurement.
{"material": "amorphous Zr₈₃Hf₁₀Al₇ oxide", "family": "amorphous high-κ oxides", "design": {"base": "Zr", "second": "Hf", "second_percent": 10, "third": "Al", "third_percent": 7, "fourth": null, "fourth_percent": 0, "nitrogen": 0}, "nominal_atomic_percent": {"Al": 2.36, "Hf": 3.37, "O": 66.27, "Zr": 27.99}, "method": "The learned potential PET-MAD-S 1.6 cooled 6 melts of about 99 atoms (starting temperature 3700 to 4300 K) at 82 to 280 K/ps, with its pressure corrected to DFT's, to 45% of their starting temperature, and then to 300 K in a few ps. r²SCAN+rVV10 then relaxed each glass's atoms and volume at 0 K. Springs kept the hot anions from pairing. So fast a quench leaves more disorder than a real glass has, and the composition may really crystallise or unmix. VASP then calculated the cells in r²SCAN+rVV10 at one k-point, without spin. A learned potential proposes how the ions follow a strain or a field, and directions in which it slides are pinned. That can leave one cell's modulus a fifth too high. The moduli are Voigt's averages, an upper bound. Neighbours are counted within 1.32 times the cation's usual distance to its three nearest anions, and their means are over the cations. The mean bond length averages each kind of bond's median. The formation energy is from the elements' crystals and molecules, with no correction. The electrons' responses are plain r²SCAN's. The spectrum is of independent electrons on a finer mesh, with the empty bands raised by HSE06's shift. Tauc's line is fitted where α is 30,000 to 200,000 per cm, and no gap is given where it ends well below the cells' lowest transitions. The index is at 633 nm, from ε∞ in a finite field, with that spectrum's dispersion.", "check_against_measurements": {"summary": "Against measurements on dense films and bulk glasses of oxides and oxynitrides, this method's mean error, and its root-mean-square error in a change, were: density 1% low and 5% (45 cases); Young's modulus 18% low and 21% (29 cases); index 1% high and 3% (34 cases); dielectric constant κ 3% low and 37% (76 cases); Tauc gap 13% low and 23% (31 cases, and 1 with no value). Over amorphous materials of all sorts, they were 1% high and 2% for 50 bond lengths, and 1% high and 13% for 53 coordination numbers. No formation energy or thermal conductivity was compared.", "properties": {"density": {"bar": "met", "least_change_taken_as_resolved": "12%"}, "Young's modulus": {"bar": "missed, with an error in a change of 21% (23% among films), against a bar of 11% and 64% for predicting no change", "least_change_taken_as_resolved": "26%"}, "refractive index": {"bar": "missed, with an error in a change of 4.1% among films, against a bar of 3.5% and 19% for predicting no change", "least_change_taken_as_resolved": "7%"}, "dielectric constant κ": {"bar": "missed, with an error in a change of 37% (45% among films), against a bar of 15% and 90% for predicting no change", "least_change_taken_as_resolved": "57%"}, "Tauc gap": {"bar": "missed, with an error in a change of 23%, against a bar of 9% and 39% for predicting no change", "least_change_taken_as_resolved": "26%"}, "mean bond length": {"bar": "missed, with an error in a change of 2.7% among films, against a bar of 2% and 22% for predicting no change", "least_change_taken_as_resolved": "4%"}, "mean coordination number": {"bar": "missed, with an error in a change of 13% (15% among films), against a bar of 10% and 69% for predicting no change", "least_change_taken_as_resolved": "17%"}}}, "known_limit": "In the comparison with measurements, five of nine films with much La or Zr had a calculated κ of 1.6 to 1.8 times the measured one, though two of LaLuO₃ had a third too little. So a rise in κ that comes from adding either may not be real.", "density_g_per_cm3": {"mean": 5.702, "standard_error": 0.103, "cells": 6}, "youngs_modulus_gpa": {"mean": 132.51, "standard_error": 9.655, "cells": 6}, "refractive_index": {"mean": 2.157, "standard_error": 0.026, "cells": 4}, "static_dielectric_constant": {"mean": 21.208, "standard_error": 1.504, "cells": 4}, "tauc_gap_ev": {"mean": 5.086, "standard_error": 0.05, "cells": 4}, "mean_coordination": {"mean": 6.323, "standard_error": 0.083, "cells": 6}, "mean_bond_length_angstrom": {"mean": 2.108, "standard_error": 0.003, "cells": 6}, "formation_energy_ev_per_atom": {"mean": -3.633, "standard_error": 0.008, "cells": 6}, "neighbours": {"Al": {"O": {"number": 4.5, "median_distance_angstrom": 1.8}}, "Hf": {"O": {"number": 6.35, "median_distance_angstrom": 2.097}}, "O": {"Al": {"number": 0.159, "median_distance_angstrom": 1.8}, "Hf": {"number": 0.322, "median_distance_angstrom": 2.097}, "Zr": {"number": 2.737, "median_distance_angstrom": 2.128}}, "Zr": {"O": {"number": 6.473, "median_distance_angstrom": 2.128}}}, "spectrum": {"note": "Near and below the gap it includes the defect states that so fast a quench leaves.", "photon_energy_ev": [4.1, 4.6, 5.1, 5.6, 6.1, 6.6, 7.1, 7.6, 8.1], "epsilon_2": [0.0, 0.0, 0.029, 0.418, 1.45, 3.055, 4.705, 5.575, 5.95]}, "notes_on_the_results": {"remarks": ["3 of the 6 melts showed Bragg peaks at first, and ended amorphous only when cooled again, faster.", "HSE06's highest filled and lowest empty levels at Γ, which may be a defect's, lie 4.94, 5.17, 4.98, 5.06 eV apart in the cells. It puts the six levels on each side of the gap 1.14 eV further apart, on average, than r²SCAN does.", "Tauc's line is fitted to the cells' mean r²SCAN spectrum of independent electrons, raised by that much, where α is 30,000 to 200,000 cm⁻¹. α first reaches 10,000 cm⁻¹ at 5.30 eV and 100,000 cm⁻¹ at 5.90 eV.", "The cells' own indices are 2.192, 2.093, 2.206, 2.135, and those cells' mean density is 5.755 g/cm³."]}, "run_times": ["melt and quench on the learned potential PET-MAD-S 1.6 (with VASP's single points, to correct its pressure), 6 runs (98 to 101 atoms): 5,197 to 9,145 s each on 4 vCPUs (AMD EPYC).", "r²SCAN+rVV10 relaxation in VASP, 6 runs (98 to 101 atoms): 273 to 505 s each on 16 vCPUs (AMD EPYC, Intel Xeon).", "r²SCAN response to a field in VASP, 4 runs (98 to 101 atoms): 923 to 2,390 s each on 16 vCPUs (AMD EPYC, Intel Xeon).", "r²SCAN+rVV10 force constants in VASP, 4 runs (98 to 101 atoms): 450 to 669 s each on 16 vCPUs (AMD EPYC).", "r²SCAN+rVV10 elastic constants in VASP, 6 runs (98 to 101 atoms): 580 to 1,474 s each on 16 vCPUs (AMD EPYC, Intel Xeon).", "HSE06 levels in VASP, 4 runs (98 to 101 atoms): 183 to 241 s each on 16 vCPUs (AMD EPYC, Intel Xeon).", "r²SCAN optical spectrum in VASP, 4 runs (98 to 101 atoms): 668 to 1,100 s each on 16 vCPUs (AMD EPYC)."]}